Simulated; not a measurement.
{"formula": "Pt4Au", "space_group": "Immm", "property": "Bader charges", "method": {"name": "r²SCAN, with Bader's analysis of the density", "program": "our DFT code", "known_error": "In our tests on over 100 crystals, our DFT code's and VASP's mean charges of an element differed by 0.01 e in the median, and by about 0.3 e at most, in perchlorates, where our DFT code's match a calculation with all the electrons."}, "notes": ["A Bader charge is not an oxidation state: in a salt it's usually smaller, and in an alloy it also counts how the atoms share the space.", "Our own script averages the atoms' charges, and gives any maximum of the density on a bond between two like atoms of a non-metal or metalloid to those atoms.", "Electrons between the atoms, as in an electride, count as an atom's unless the density has a maximum there.", "The values leave out spin–orbit coupling."], "values": {"mean_charges_e": {"Pt": -0.01, "Au": 0.04}, "mean_basin_volumes_Å3": {"Pt": 15.7, "Au": 15.7}}, "structure": {"cell": {"a": 2.817, "b": 3.948, "c": 14.116}, "sites": [["Pt", "4i", 0, 0, 0.2019], ["Pt", "4i", 0, 0, 0.3976], ["Au", "2a", 0, 0, 0]], "relaxed_in": "r²SCAN", "starting_structure": "a calculated one from the Alexandria database"}, "ground_state": {"method": "r²SCAN", "program": "our DFT code", "energy_above_hull_meV_per_atom": 44, "magnetic_order": "none"}, "notes_on_the_results": {"notes": ["The remaining notes are on the crystal's structure and ground state.", "Another structure of this formula, one built by analogy with a form of Pt₄Ag, in space group R-3m, lies 18 meV per atom below the crystal."]}, "run_times": {"this_property": ["Our DFT code, r²SCAN single point with Bader charges (5 atoms, 1,200 k-points): 38 s on 4 vCPUs (Intel Xeon)."]}}